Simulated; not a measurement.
{"formula": "Mn3Co4Ga", "space_group": "I4/mmm", "property": "Raman spectrum", "method": {"name": "harmonic modes at Γ, from force constants by displacements in r²SCAN", "program": "The DFT code, with our own scripts for the modes and their symmetries", "known_error": "In our tests on 8 metals, half of 23 measured Raman lines were met within 2.1%, but three were 13 to 15% off."}, "notes": ["The lines' areas aren't calculated.", "Scattering by magnons is left out.", "The k-points can move a metal's low modes far: in our tests a denser mesh raised one by half in one metal, and made a large imaginary one real in another.", "The remaining notes are on the crystal's structure and ground state.", "r²SCAN puts the magnetic metals Cr, Fe and Co too low in energy beside many of their compounds, so one that has been made can seem unstable, most of all where that element is among its competing phases.", "r²SCAN can give a metal moments that are too large, or that the real one lacks, and can choose the wrong order.", "r²SCAN's large moments on Mn made several metals' volumes over 5% too large in our tests."], "caution": "Some of these results are doubtful; see the notes after them.", "structure": {"cell": {"a": 4.003, "c": 11.417}, "sites": [["Mn", "2a", 0, 0, 0], ["Mn", "4e", 0, 0, 0.2513], ["Co", "8g", 0, 0.5, 0.1286], ["Ga", "2b", 0, 0, 0.5]], "relaxed_in": "r²SCAN", "starting_structure": "a calculated one from the Alexandria database"}, "values": {"lines_allowed_by_symmetry": 6, "strongest_line_cm-1": null, "strongest_line_percent_of_area": null, "strongest_line_efficiency_1e-9_per_cm_per_sr": null, "total_efficiency_1e-9_per_cm_per_sr": null, "lines": [{"frequency_cm-1": 207, "symmetry": "Eg", "kinetic_energy_and_motion": "Co 88%"}, {"frequency_cm-1": 210, "symmetry": "Eg", "kinetic_energy_and_motion": "Co 76%, Mn 24%"}, {"frequency_cm-1": 223, "symmetry": "A1g", "kinetic_energy_and_motion": "Co 92%"}, {"frequency_cm-1": 235, "symmetry": "B1g", "kinetic_energy_and_motion": "Co 100%"}, {"frequency_cm-1": 243, "symmetry": "A1g", "kinetic_energy_and_motion": "Mn 92%"}, {"frequency_cm-1": 311, "symmetry": "Eg", "kinetic_energy_and_motion": "Mn 64%, Co 36%"}], "optical_modes_by_where_symmetry_allows_them": {"Raman": "2A1g + B1g + 3Eg", "infrared": "3A2u + 4Eu", "neither Raman nor infrared": "B2u"}}, "ground_state": {"method": "r²SCAN", "program": "dft", "energy_above_hull_meV_per_atom": 46, "magnetic_order": "ferromagnetic"}, "notes_on_the_results": {"notes": ["In r²SCAN the crystal has no gap, so any laser would be in resonance.", "A separate calculation of its harmonic spectrum, by frozen waves, found no imaginary mode at its own wavevectors."]}, "run_times": {"this_property": ["r²SCAN finite-difference Γ-point phonons with their ground state (8 atoms, 864 k-points, spin-polarised): 10 min on 16 vCPUs (Intel Xeon)."]}}